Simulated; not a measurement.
{"formula": "Cd3Zn2TeSe4", "space_group": "Imm2", "property": "surface energy and band edges", "of": {"face": "(1 0 0)", "termination": "Cd3Zn2TeSe4, with Cd3Zn2TeSe4 at 2.11 Å beneath it as cut"}, "method": {"name": "r²SCAN+rVV10 on a slab, with HSE06 for the band edges that are marked so", "program": "dft", "known_error": "In our tests on ten faces, ionisation energies were on average 0.4 eV off in HSE06 and 0.8 in r²SCAN, and up to 1.1 and 1.7 too low (MgO), and seven faces' affinities 0.3 and 0.4 eV off on average, and up to 0.9 and 1.2; the surface energy is untested."}, "notes": ["The cut breaks 3.1 Cd–Se (2.64 Å), 3.1 Zn–Se (2.50 Å) and 1.6 Cd–Te (2.77 Å) bonds per nm², for the two new faces together.", "The slab is bare and stoichiometric. A learned potential (PET-OMat) chose its cut and starting positions, from which r²SCAN+rVV10 relaxed it, with its middle held. A reconstruction may have been missed.", "The values leave out spin–orbit coupling.", "The remaining notes are on the crystal's structure and ground state.", "Without spin–orbit coupling, a narrow gap in r²SCAN+rVV10 of a compound of Sb, Te, Hg or Tl can be too wide as well as too narrow."], "structure": {"cell": {"a": 4.215, "b": 21.477, "c": 5.929}, "sites": [["Cd", "2a", 0, 0, 0], ["Cd", "4d", 0, 0.3863, 0.0332], ["Zn", "4d", 0, 0.2042, 0.0311], ["Te", "2b", 0, 0.5, 0.804], ["Se", "4d", 0, 0.1101, 0.8001], ["Se", "4d", 0, 0.2904, 0.7558]], "relaxed_in": "r²SCAN+rVV10", "starting_structure": "a calculated one, made by putting other elements into a structure from the Materials Project or the Crystallography Open Database and relaxing it with the learned potential PET-OMat", "slab": {"atoms": 80, "thickness_A": 16.9, "surface_cell": {"a": 5.93, "b": 21.48, "gamma": 90.0}}}, "values": {"surface_energy_J_per_m2": 0.42, "ionisation_energy_eV": 5.42, "electron_affinity_eV": 4.6, "ionisation_energy_hse06_eV": 5.65, "electron_affinity_hse06_eV": 4.38, "gap_at_face_eV": 0.82, "tensile_surface_stress_averaged_over_directions_N_per_m": 0.5, "outer_atoms_move_out_from_slab_middle_A": {"Cd": {"least": -0.45, "greatest": -0.26}, "Zn": -0.67, "Te": 0.63, "Se": {"least": -0.07, "greatest": 0.26}}}, "ground_state": {"method": "r²SCAN+rVV10", "program": "dft", "energy_above_hull_meV_per_atom": 29, "magnetic_order": "none"}, "run_times": {"this_property": ["The learned potential PET-OMat, first guess at the structure, which DFT may not use (10 atoms): 6 s on 4 vCPUs (Intel Xeon).", "The learned potential PET-OMat, screening and relaxations of candidate slabs, 3 runs (at most 128 atoms): from 34 s (1 face) to 4.5 min (14 faces) on 16 vCPUs (AMD EPYC), summing to 6.4 min.", "r²SCAN+rVV10 relaxation in a fixed cell, 5 runs (cell with vacuum): from 11 s (10 atoms, 24 k-points, 4 steps) to 3.2 min (80 atoms, 8 k-points, 5 steps) on 16 vCPUs (AMD EPYC), summing to 6.5 min.", "r²SCAN+rVV10 relaxation in a fixed cell (10 atoms, 24 k-points, cell with vacuum, 6 steps): 43 s on 4 vCPUs (Intel Xeon 6975P-C).", "r²SCAN+rVV10 relaxation in a fixed cell (80 atoms, 6 k-points, cell with vacuum, 4 steps): 7 s on one H100 GPU.", "r²SCAN+rVV10 single point, 7 runs: from 14 s (10 atoms, 35 k-points, cell with vacuum) to 3.9 min (50 atoms, 10 k-points, cell with vacuum) on 4 vCPUs, summing to 9.3 min.", "r²SCAN+rVV10 single point, 4 runs (cell with vacuum): from 17 s (20 atoms, 35 k-points) to 3.4 min (80 atoms, 10 k-points) on 16 vCPUs (AMD EPYC), summing to 9.7 min.", "r²SCAN+rVV10 single point (50 atoms, 9 k-points, cell with vacuum): 5 s on one H100 GPU.", "r²SCAN+rVV10 single point with band energies, 4 runs (cell with vacuum): from 34 s (20 atoms, 35 k-points, bands at 33 k-points) to 4.5 min (80 atoms, 9 k-points, bands at 14 k-points) on 16 vCPUs (AMD EPYC), summing to 9.8 min.", "r²SCAN+rVV10 single point with band energies (10 atoms, 64 k-points, bands at 1 k-point): 14 s on 4 vCPUs (AMD EPYC).", "HSE06 single point (10 atoms, 64 k-points): 28 s on 16 vCPUs (AMD EPYC).", "r²SCAN+rVV10 single point, 3 runs (cell with vacuum): from 20 s (50 atoms, 3 k-points) to 33 s (50 atoms, 4 k-points) on 16 vCPUs (AMD EPYC), summing to 73 s.", "r²SCAN+rVV10 single point, 2 runs (10 atoms, 12 k-points, cell with vacuum): 11 to 12 s each on 4 vCPUs (AMD EPYC).", "HSE06 single point, 4 runs (cell with vacuum): from 19 s (10 atoms, 12 k-points) to 3.8 min (50 atoms, 3 k-points) on 16 vCPUs (AMD EPYC), summing to 8.2 min.", "r²SCAN+rVV10 relaxation in a fixed cell (20 atoms, 24 k-points, cell with vacuum, 5 steps): 31 s on 16 vCPUs (AMD EPYC).", "r²SCAN+rVV10 single point with band energies (10 atoms, 100 k-points, bands at 1 k-point): 19 s on 4 vCPUs (Intel Xeon 6975P-C).", "Together these used 12 vCPU-hours and 12 s of an H100.", "These runs were for 4 cuts of its faces together."]}}